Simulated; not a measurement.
{"property": "XPS core-level shifts at a defect", "host": "α-Al₂O₃", "formula": "Al2O3", "space_group": "R-3c", "defect": "Si on a site of Al next to an interstitial O", "symbol": "Si_Al–O_i(+1)", "charge": 1, "series": ["Core-level shifts of Si in α-Al₂O₃", "Core-level shifts of the host's atoms around a guest on a site of Al next to an interstitial O in α-Al₂O₃"], "method": "Every value is calculated by DFT, and not measured, in the plane-wave PAW program VASP 6.6.1. The cell has 190 sites, on a lattice from r²SCAN in our DFT code, with one mean-value k-point, a cutoff of 410 eV and the PAW files Al_GW, O and Si_GW. The start is the lowest state of this charge in an earlier search of many sites, shapes and spins, in r²SCAN and HSE06. Its relaxation is in the meta-GGA r²SCAN, as a closed shell. That state's bonds, charges and core levels are used to choose at most three atoms, within 5.5 Å of the defect. On that structure, r²SCAN, the screened hybrid HSE06 and the GGA PBEsol give each one's binding energy as the difference of two total energies (ΔSCF), without and with a whole core hole. Its electron leaves the cell, the valence electrons relax, and the atoms and the other core electrons are held. The hole has no spin, and there is no spin–orbit coupling. Such an energy holds a constant of the PAW file, so only its shift is given, from a reference in the same supercell. Our own code aligns each cell with the perfect one by its far atoms' core levels, and takes out the potential of a charged defect's images, as Kumagai and Oba's point charges (Phys. Rev. B 89, 195205) in the crystal's calculated static permittivity. Bader charges are from critic2, with the smooth valence density summed in the whole density's basins, so they can differ from all-electron ones. The warm-ups start from neutral atoms' density, which in a charged cell draws a harmless warning from VASP's mixer (BRMIX).", "definitions": "A positive shift is to a higher binding energy. It's that between two peaks of one sample, with one Fermi level, in the limit of few defects. A defect that moves the Fermi level also moves all the peaks together, which isn't counted. A charged defect's own potential is counted, with no screening by free carriers or by a nearby defect of the other sign. The initial-state part is from the Kohn–Sham core level in the ground state, and the screening part is the rest, which is negative where the electrons screen the hole better than at the reference. The final state is the one that an SCF with a closed shell reached, and there are no satellites, widths or intensities. Few atoms lie beside a dilute defect, so a shift doesn't show that its peak could be seen. A small v is a vacancy.", "lab_check": "This method missed its lab check, whose mark was a mean miss of 25%. On 36 shifts of a host's atom with one or two known bonds changed, r²SCAN's mean miss was 0.63 eV, or 56% of the measured shifts' mean size (59% in HSE06 and 52% in PBEsol). Of the 34 that were measured at 0.3 eV or more, it gave 33 the right sign and 1 almost no shift, but it gave the smaller shift of Si–H in silicon the wrong sign. All are lines of O, C, Si, Ge or As, so no metal's line was checked, and none was measured at a lone defect in a bulk crystal. They are of the same bond at a surface, at an interface or in a film, where its strain, screening and charge differ. Our shift was too large in 13 of the 14 where our defect was charged (mostly O–H), and too small in 15 of the 22 where it was neutral. On 6 shifts between two forms of a guest, mostly in heavily doped or implanted samples, r²SCAN's mean miss was 2.55 eV (89%), with every sign right. Most of that miss is from two shifts in SiO₂ between forms of opposite charge, which it made about 2.5 times too large.", "known_error": "In our tests in r²SCAN, a cell about twice as large moved 35 shifts at 16 charged defects by a mean 0.02 eV (1.5% of their mean size) and at most 0.08, and 12 shifts at 6 neutral ones by a mean 0.04 eV (6%) and at most 0.15, at a deep defect in silicon. A cutoff of 600 eV with harder PAW files for the light elements moved 20 shifts by a mean 0.01 eV (0.7%). Like atoms' core levels in the perfect cells differ by up to 0.04 eV, and mostly by under 0.01, so a shift of under 0.1 eV means little. Searching 61 defects again, with three times the random moves, found a lower state at 7 of their 183 stable charges (4%).", "notes": ["In our tests on a few gas molecules, the frozen core of this PAW file for Si made Si 2p shifts about 10% larger than all-electron ΔSCF's in PySCF with bonds to F or Cl, and about 20% with bonds to O.", "In our tests on a few gas molecules, the frozen core of this PAW file for Al put two Al 2p shifts a mean 0.15 eV (12%) off all-electron ΔSCF's in PySCF."], "lines": [{"line": "Si 2p", "atom": "Si2", "which": "the defect's own Si", "neighbours_in_r²SCAN": "6 O at 1.65 to 1.89 Å", "Bader_charge_in_r²SCAN_e": 3.21, "against": "the line of Si_Al(+1) in the same crystal", "shift_eV": {"r²SCAN": -0.39, "HSE06": -0.39, "PBEsol": -0.39}, "agreement_between_methods": "The three methods agree on the sign. They span 0.00 eV, or 0% of their mean size.", "parts_in_r²SCAN_eV": {"initial_state": -0.42, "screening": 0.03}, "alignment_and_images_included_in_r²SCAN_eV": 0.05, "reference_sites_in_r²SCAN": [{"neighbours": "6 O at 1.76 to 1.87 Å", "Bader_charge_e": 3.21}]}, {"line": "O 1s", "atom": "O1", "which": "part of the defect itself, on no site of O's own or sharing one", "neighbours_in_r²SCAN": "1 O at 1.42 Å, 1 Si at 1.65 Å and 1 Al at 2.19 Å", "Bader_charge_in_r²SCAN_e": -0.83, "against": "the line of O in the perfect crystal", "shift_eV": {"r²SCAN": 1.96, "HSE06": 2.15, "PBEsol": 1.88}, "agreement_between_methods": "The three methods agree on the sign. They span 0.27 eV, or 14% of their mean size.", "parts_in_r²SCAN_eV": {"initial_state": 2.04, "screening": -0.08}, "alignment_and_images_included_in_r²SCAN_eV": 0.41, "reference_sites_in_r²SCAN": [{"neighbours": "4 Al at 1.86 to 1.97 Å", "Bader_charge_e": -1.67}]}, {"line": "Al 2p", "atom": "Al17", "which": "the Al whose bonds the defect changes most, or one of several such, which is on or near a site of its own, 2.9 Å from the nearest part of the defect", "neighbours_in_r²SCAN": "6 O at 1.83 to 2.25 Å", "Bader_charge_in_r²SCAN_e": 2.51, "against": "the line of Al in the perfect crystal", "shift_eV": {"r²SCAN": 0.57, "HSE06": 0.58, "PBEsol": 0.56}, "agreement_between_methods": "The three methods agree on the sign. They span 0.02 eV, or 4% of their mean size.", "parts_in_r²SCAN_eV": {"initial_state": 0.57, "screening": 0.0}, "alignment_and_images_included_in_r²SCAN_eV": 0.39, "reference_sites_in_r²SCAN": [{"neighbours": "6 O at 1.86 to 1.97 Å", "Bader_charge_e": 2.51}]}], "structure_in_r²SCAN": {"shape": "One Si lies 0.33 Å from a 6-fold site of Al, with 6 O at 1.65 to 1.89 Å. One O lies 0.96 Å from a 4-fold site of O, with 1 O at 1.42 Å, 1 Si at 1.65 Å and 1 Al at 2.19 Å. Those two atoms are 1.65 Å apart.", "largest_force_eV_per_Å": 0.03, "triplet_above_the_closed_shell_at_this_structure_and_k_point_eV": 4.98, "nearest_and_most_shifted_atoms": {"columns": "atom, x, y and z (Å from the defect's middle), Bader charge (e), and initial-state shift (eV; Al 2p, O 1s and Si 2p) from its own site in the perfect crystal, or for one of the defect's own atoms from its reference", "rows": ["O1 0.178 -0.505 0.627 -0.83 +2.04", "Si2 -0.178 0.505 -0.627 +3.21 -0.42", "O3 1.196 -1.467 0.409 -0.93 +2.89", "O4 -0.756 1.607 -1.811 -1.67 +1.32", "O5 -1.751 0.362 0.205 -1.63 +0.58", "O6 0.647 1.817 0.273 -1.66 +0.83", "O7 1.349 0.292 -1.692 -1.66 +1.13", "O8 -0.758 -0.888 -1.764 -1.66 +0.99", "Al9 -0.056 -2.572 1.310 +2.52 +0.70", "O10 -0.799 -1.271 2.640 -1.66 +0.23", "O11 1.643 0.349 2.539 -1.67 +0.41", "Al12 -0.034 0.273 -3.206 +2.50 +0.67", "O13 -1.667 -2.329 0.404 -1.67 +0.53", "Al14 2.453 -1.161 1.786 +2.51 +0.41", "Al15 -0.018 3.153 -0.941 +2.51 +0.39", "Al16 -2.439 -1.073 -0.936 +2.51 +0.46", "Al17 -2.416 -1.126 1.753 +2.51 +0.57"]}, "references": {"Si_Al(+1)": "One Si lies on a 6-fold site of Al, with 6 O at 1.76 to 1.87 Å."}, "primitive_cell_Å": ["-4.7596 0.0000 0.0000", "2.3798 -4.1219 0.0000", "-2.3798 1.3740 4.3321"], "supercell_matrix": [[-2, -3, -1], [0, 2, -1], [3, 0, -1]], "nearest_image_Å": 12.7}, "run_times": ["r²SCAN relaxation in VASP, with core levels and a triplet's single point, 2 runs (190 to 191 atoms): 410 to 661 s each on 16 vCPUs (AMD EPYC, Intel Xeon).", "r²SCAN relaxation of the perfect cell in VASP, with core levels and Bader charges (190 atoms): 284 s on 16 vCPUs (AMD EPYC).", "r²SCAN single point in VASP, and its Bader charges in critic2, 3 runs (190 to 191 atoms): 198 to 268 s each on 16 vCPUs (AMD EPYC).", "r²SCAN single points without a core hole and with each, in VASP, from a semilocal warm-up, 4 runs (190 to 191 atoms): 301 to 966 s each on 16 vCPUs (AMD EPYC).", "HSE06 single point without a core hole, in VASP, from a semilocal warm-up, 3 runs (190 to 191 atoms): 970 to 1,098 s each on 16 vCPUs (AMD EPYC).", "HSE06 single point with a core hole, in VASP, from a semilocal warm-up, 6 runs (190 to 191 atoms): 931 to 1,367 s each on 16 vCPUs (AMD EPYC, Intel Xeon).", "PBEsol single points without a core hole and with each, in VASP, from a semilocal warm-up, 4 runs (190 to 191 atoms): 177 to 334 s each on 16 vCPUs (AMD EPYC, Intel Xeon).", "PBEsol single point without a core hole, in VASP, from a semilocal warm-up (190 atoms): 63 s on 16 vCPUs (Intel Xeon)."]}